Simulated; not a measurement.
{"formula": "AuSnF", "space_group": "C2", "property": "band gap", "method": {"name": "HSE06, without phonons or spin–orbit coupling, but for the values that name the coupling", "program": "dft", "known_error": "In our tests HSE06 closed several narrow gaps, of up to 0.3 eV, and an optical one of 0.75 eV. A zero can also be false where the real crystal has a lower symmetry."}, "notes": ["The calculation keeps the crystal's symmetry, so it could miss a gap that needs orbitals or charges to order, or atoms to pair."], "values": {"band_gap_eV": 0.0, "band_gap_with_spin_orbit_eV": 0.0}, "structure": {"cell": {"a": 8.464, "b": 4.884, "c": 6.289, "beta": 114.94}, "sites": [["Au", "4c", 0.157, 0, 0.4668], ["Sn", "2a", 0, 0.1296, 0], ["Sn", "2b", 0, 0.501, 0.5], ["F", "4c", 0.1286, 0.4532, 0.9171]], "relaxed_in": "r²SCAN", "starting_structure": "a calculated one from the Alexandria database"}, "ground_state": {"method": "r²SCAN", "program": "dft", "energy_above_hull_meV_per_atom": 70, "band_gap_eV": 0.0, "band_gap_with_spin_orbit_eV": 0.0, "magnetic_order": "none"}, "notes_on_the_results": {"notes": ["When HSE06 is made self-consistent with spin–orbit coupling, there is still no gap."]}, "run_times": {"this_property": ["HSE06 single point with band energies (6 atoms, 144 k-points, bands at 6 k-points): 25 s on 16 vCPUs (AMD EPYC).", "r²SCAN+SOC single point with band energies (6 atoms, 245 k-points, with a search for the band edges over many further k-points): 16 s on 16 vCPUs (AMD EPYC).", "HSE06+SOC single point with band energies (6 atoms, 144 k-points, bands at 5 k-points): 3.7 min on 16 vCPUs (AMD EPYC).", "Together these used 70 vCPU-minutes."]}}